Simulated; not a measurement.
{"formula": "ScHfIrPd", "space_group": "F-43m", "property": "Bader charges", "method": {"name": "r²SCAN, with Bader's analysis of the density", "program": "our DFT code", "known_error": "In our tests on over 100 crystals, our DFT code's and VASP's mean charges of an element differed by 0.01 e in the median, and by about 0.3 e at most, in perchlorates, where our DFT code's match a calculation with all the electrons."}, "notes": ["A Bader charge is not an oxidation state: in a salt it's usually smaller, and in an alloy it also counts how the atoms share the space.", "Our own script averages the atoms' charges, and gives any maximum of the density on a bond between two like atoms of a non-metal or metalloid to those atoms.", "Electrons between the atoms, as in an electride, count as an atom's unless the density has a maximum there.", "The values leave out spin–orbit coupling."], "structure": {"cell": {"a": 6.537}, "sites": [["Sc", "4a", 0, 0, 0], ["Hf", "4b", 0.5, 0.5, 0.5], ["Ir", "4c", 0.25, 0.25, 0.25], ["Pd", "4d", 0.75, 0.75, 0.75]], "relaxed_in": "r²SCAN", "starting_structure": "a calculated one from the Alexandria database"}, "values": {"mean_charges_e": {"Sc": 1.62, "Hf": 1.71, "Ir": -2.14, "Pd": -1.19}, "mean_basin_volumes_Å3": {"Sc": 10.0, "Hf": 13.4, "Ir": 26.0, "Pd": 20.5}}, "ground_state": {"method": "r²SCAN", "program": "our DFT code", "energy_above_hull_meV_per_atom": 29, "magnetic_order": "none"}, "repeats": [{"of": "Bader's analysis", "report": ["The program critic2 divided VASP's r²SCAN density of our DFT code's structure among the atoms by Bader's method.", "Bader charges, in e, as each element's mean: Sc +1.60, Hf +1.66, Ir −2.10 and Pd −1.16."]}], "run_times": {"this_property": ["Our DFT code, r²SCAN single point with Bader charges (4 atoms, 15×15×15 k-mesh): 18 s on 4 vCPUs (AMD EPYC)."]}}